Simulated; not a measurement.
{"formula": "Ca2Ta2O7", "space_group": "Cmc2_1", "property": "piezoelectric response", "method": {"name": "r²SCAN, from the Berry phases and stresses of strained cells, the Born charges and the vibrations at Γ, at 0 K", "program": "dft", "known_error": "In our tests of r²SCAN on three crystals like wurtzite, d₃₃ was 2 to 20% from the measured one, and a soft crystal's coefficients, or those whose electrons' and atoms' parts largely cancel, can be much further off."}, "notes": ["The coefficients are the independent ones of one domain, in Voigt's notation, with x along a and y in the plane of a and b. e is for a held strain, and d for a free crystal. Both change sign in the inverted crystal.", "The values leave out spin–orbit coupling.", "The remaining notes are on the crystal's structure and ground state.", "In a wide-gap oxide of Ti, V, Nb, Ta, Mo or W, the gap in r²SCAN is typically 0 to 15% below the measured edge of absorption, by our tests."], "caution": "Some of these results are doubtful; see the notes after them.", "values": {"largest_longitudinal_e_C_per_m2": null, "largest_longitudinal_d_pC_per_N": null, "largest_shear_d_pC_per_N": null, "size_of_hydrostatic_d_pC_per_N": null, "largest_longitudinal_g_mV_m_per_N": null, "largest_thickness_coupling_k2_percent": null, "largest_shear_thickness_coupling_k2_percent": null, "largest_clamped_film_e31f_C_per_m2": null, "largest_harvesting_figure_GPa": null, "e_C_per_m2": null, "d_pC_per_N": null}, "structure": {"cell": {"a": 3.902, "b": 26.639, "c": 5.546}, "sites": [["Ca", "4a", 0, 0.0557, 0], ["Ca", "4a", 0, 0.2164, 0.4353], ["Ta", "4a", 0, 0.34, 0.4627], ["Ta", "4a", 0, 0.4458, 0.9771], ["O", "4a", 0, 0.0443, 0.4724], ["O", "4a", 0, 0.148, 0.9757], ["O", "4a", 0, 0.2864, 0.6836], ["O", "4a", 0, 0.2981, 0.194], ["O", "4a", 0, 0.3906, 0.766], ["O", "4a", 0, 0.4104, 0.2812], ["O", "4a", 0, 0.488, 0.6679]], "relaxed_in": "r²SCAN", "starting_structure": "a guess, made by putting other elements into another crystal's structure, and relaxing or resizing it with learned potentials"}, "ground_state": {"method": "r²SCAN", "program": "dft", "energy_above_hull_meV_per_atom": 20, "magnetic_order": "none"}, "notes_on_the_results": {"notes": ["The numbers that follow are only as calculated, and are too unsure to count as results. A small error in the forces would change the coefficients e by more than a quarter, mostly through the vibration at 55 cm⁻¹. That vibration's kinetic energy is 54% O, 32% Ca and 14% Ta.", "Piezoelectric stress coefficients, with x along a and y in the plane of a and b: e₁₅ = −0.15, e₂₄ = 1.01, e₃₁ = 3.06, e₃₂ = 5.90 and e₃₃ = 6.56 C/m². Strain coefficients, for a free crystal, as calculated but too unsure to count: d₁₅ = −1.5, d₂₄ = 25.9, d₃₁ = −4.1, d₃₂ = 36.2 and d₃₃ = 29.1 pC/N.", "Elastic constants, with the atoms free and no field: C₁₁ = 373, C₁₂ = 56.7, C₁₃ = 87.2, C₂₂ = 145, C₂₃ = 29.5, C₃₃ = 201, C₄₄ = 38.9, C₅₅ = 95.0 and C₆₆ = 78.4 GPa.", "The longitudinal e is largest in size along c, at +6.56 C/m². Of that, −0.06 comes from the electrons with the atoms held, and +6.62 from the atoms' shifts, to which the vibration at 55 cm⁻¹ (54% O, 32% Ca and 14% Ta, by kinetic energy) gives +6.14.", "The coupling k² of a plate's longitudinal thickness vibration is too unsure to count as a result, since a strain or a vibration is so soft that a small error in its stiffness would change it by more than a quarter. A shear thickness vibration's k² is up to 11.0%, with the normal along b. Its motion is along (x, y, z) = (0.00, 0.00, 1.00), with an e of 1.01 C/m² in size and a stiffness at zero field of 38.9 GPa. The static permittivity along that normal is 23.7.", "A clamped film's transverse coefficient e₃₁,f is too unsure to count as a result, since a small error in the forces would change it by more than a quarter.", "The strain coefficients d are too unsure to count one by one, since together they would change by more than a quarter with C₁₁, C₂₂, … C₆₆ each 1 GPa stiffer and the vibrations stiffer by their likely error. Most of that change comes from the vibrations, the lowest of which is at 55 cm⁻¹. So stiffened, the largest longitudinal d would be 22.7 pC/N and the largest shear coefficient would be 24.3 pC/N. A plate's largest voltage coefficient g is less sensitive, and is 49.2 mV m/N in size, with the field along (x, y, z) = (0.00, 0.94, 0.35). The hydrostatic coefficient is too unsure to count as a result, since a small error in the forces would change it by more than a quarter. The least principal strain coefficient for a field along the polar axis is too unsure to count as a result, since a small error in the forces would change it by more than a quarter.", "Those oversensitive figures came out as follows: the longitudinal k² 19.9%, e₃₁,f 4.93 C/m², e₃₁,f²/ε 17.3 GPa, the largest longitudinal d 32.8 pC/N, the largest shear coefficient 40.3 pC/N, the hydrostatic coefficient 61.2 pC/N and the least principal strain coefficient −4.1 pC/N.", "The remaining notes are on the crystal's structure and ground state.", "The crystal lies 20 meV per atom above another structure of this formula, one built by analogy with a form of Ca₂Nb₂O₇, in space group P2_1."]}, "run_times": {"this_property": ["r²SCAN DFPT Γ-point phonons, permittivity and Born charges with their ground state (22 atoms, 40 k-points, further k-points of its own for the field's response): 75 s on 16 vCPUs (AMD EPYC).", "r²SCAN DFPT Γ-point phonons with their ground state (22 atoms, 160 k-points): 2.7 min on 16 vCPUs (AMD EPYC).", "r²SCAN single point with Berry-phase polarisation, 7 runs (22 atoms, 245 k-points): 13 to 22 s each on 16 vCPUs (AMD EPYC), summing to 2.2 min.", "Together these used 97 vCPU-minutes."]}}